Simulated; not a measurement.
{"formula": "InSe", "space_group": "P6_3/mmc", "property": "barrier to an ion's migration", "of": {"ion": "Se", "charge": -2, "mechanism": "interstitial", "path": "the easiest"}, "method": {"name": "r²SCAN+rVV10 in a supercell, on paths from nudged elastic bands in the learned potential PET-MAD", "program": "The DFT code, with UPET 0.3.1 and ASE 3.30 for the paths", "known_error": "For insulators' own interstitials we have compared only four barriers with measurements, and plain r²SCAN was 0.2 to 0.4 eV too low for F in three fluorites, and 0.06 for Ag in AgBr."}, "caution": "The crystal's structure or ground state is in some doubt; see the notes after the results.", "values": {"barrier_eV": null}, "structure": {"cell": {"a": 4.017, "c": 16.931}, "sites": [["In", "4f", "1/3", "2/3", 0.1677], ["Se", "4f", "1/3", "2/3", 0.5928]], "relaxed_in": "r²SCAN+rVV10", "starting_structure": "a calculated one from the Materials Project"}, "ground_state": {"method": "r²SCAN+rVV10", "program": "dft", "energy_above_hull_meV_per_atom": 0, "magnetic_order": "none"}, "notes_on_the_results": {"notes": ["No barrier is given, since with the charge of Se as a simple ion, the supercell of one of the interstitial's forms has no gap left, so either that isn't its charge or the supercell is too small.", "The search ran in the learned potential PET-MAD, in a supercell of 72 atoms that repeats every 12.0 Å, with the crystal's lattice held. The interstitial is made by adding Se²⁻, against a uniform background charge.", "As the potential relaxes it in this supercell, without DFT, the interstitial can rest in several forms. Form A is at (0.09, 0.54, 0.25), with 2 In at 2.53 Å, 1 more In at 3.47 Å and 2 Se at 3.49 Å (1 atom of In has moved 1.0 Å). Form B, which is 0.02 eV higher, is at (0.20, 0.40, 0.25), with 2 In at 2.54 Å, 4 more In at 3.47 to 3.52 Å and 4 Se at 3.74 to 3.78 Å (1 atom of In has moved 1.0 Å). In r²SCAN+rVV10, form A is the lowest, and form B is as low.", "Energies are counted from the interstitial's lowest form, and the potential's values, in the same supercell, are in brackets. Those, and the lengths of the hops, come from structures that the potential relaxed and DFT didn't. The interstitial's hop calculated in r²SCAN+rVV10 is one from form A to form B, of 2.58 Å along ⟨2 −1 0⟩, with its saddle at 1.14 eV (1.58).", "The potential's own energies, on structures that it relaxed and DFT didn't, give 1.58 eV in this supercell. Taken as they stand, DFT's give a path along a, or along a like direction in a separate row at 1.14 eV. That figure fails a check, so it may be far off, and doesn't count as a value.", "In the supercell the potential has 1.58 eV for the saddle that limits its own easiest path, and on the same structures, with no atom moved, a second potential, PET-OMat, has 1.47 eV.", "The remaining notes are on the crystal's structure and ground state.", "At its size, the gap in r²SCAN+rVV10 is typically 20 to 40% too narrow, by our tests, and can be under half the real one."]}, "run_times": {"this_property": ["The learned potential PET-MAD, relaxations and nudged elastic bands for an interstitial's hops (73 atoms, at least 4 paths, minima and saddles relaxed again with 217 atoms): 12 min on 16 vCPUs (AMD EPYC).", "The learned potential PET-MAD, finite-difference Hessian to precondition DFT's steps, 3 runs (73 atoms): 47 to 49 s each on 4 vCPUs (AMD EPYC), summing to 2.4 min.", "r²SCAN+rVV10 single point, 10 runs (73 atoms, 4 k-points, charged cell): 28 to 40 s each on 16 vCPUs (AMD EPYC), summing to 5.2 min.", "Together these used 4.6 vCPU-hours."]}}